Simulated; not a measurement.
{"formula": "HoMnSi", "space_group": "Pnma", "property": "magnetic ground state among collinear orders", "method": {"name": "r²SCAN", "program": "our DFT code", "known_error": "On metals of V to Ni other than oxides and halides in our tests, it told rightly whether a magnet has a net moment or is an antiferromagnet in 82 of 96, made strong magnets' net moments 14% too large on average, and gave moments to 13 of 22 that have no magnetic order. Its competing phases and elements may have used one too. Put on one zero, their energies agreed within 0.13 meV per atom in nine of ten, but about one magnetic run in fifty ended in another state."}, "notes": ["The moments are spins alone, and a site's is that within a sphere whose radius is about 0.4 of its atom's shortest bond.", "Ho is calculated as trivalent, with its 4f electrons held in the core, so their moment and levels are left out. Its PAW file is pslibrary's, regenerated with an added f projector that was set by agreement with VASP.", "r²SCAN can give a metal moments that are too large, or that the real one lacks, and can choose the wrong order.", "r²SCAN's large moments on Mn made several metals' volumes over 5% too large in our tests."], "caution": "Some of these results are doubtful; see the notes after them.", "structure": {"cell": {"a": 6.927, "b": 4.102, "c": 7.91}, "sites": [["Ho", "4c", 0.0179, 0.25, 0.1842], ["Mn", "4c", 0.1455, 0.25, 0.5628], ["Si", "4c", 0.2786, 0.25, 0.8857]], "relaxed_in": "r²SCAN", "starting_structure": "a calculated one from the Materials Project"}, "values": {"magnetic_order_without_4f_moments": "antiferromagnetic", "kind_of_order_is_decided_in_this_method": true, "net_moment_without_4f_moments_μB_per_formula_unit": 0.0, "site_moments_without_4f_moments_μB": {"Ho": [0.05, -0.05], "Mn": [3.59, -3.59]}, "list_of_orders": [{"order": "the ground state's order (spins opposed in all of the Mn–Mn pairs at 2.92 Å and none at 4.70 Å)", "energy_meV_per_magnetic_atom": -93}, {"order": "spins opposed in all of the Mn–Mn pairs at 2.92 Å and half at 4.70 Å", "energy_meV_per_magnetic_atom": -80}, {"order": "spins opposed in all of the Mn–Mn pairs at 2.92 Å and all at 4.70 Å", "energy_meV_per_magnetic_atom": -70}, {"order": "spins opposed in half of the Mn–Mn pairs at 2.92 Å and half at 4.70 Å", "energy_meV_per_magnetic_atom": -65}, {"order": "parallel spins", "energy_meV_per_magnetic_atom": 0}]}, "measured": ["The measured ordered moment of its Mn atoms is 2.67 μB, at 2 K, by neutron diffraction (Venturini et al., Journal of Alloys and Compounds, 1997). The order that was measured isn't listed here, so this moment says nothing for or against the calculated order.", "An ordered moment that is measured by neutrons includes the orbital part, and in an antiferromagnet is lowered by zero-point fluctuations of the spins, while a calculated one is the spin within a sphere."], "ground_state": {"method": "r²SCAN", "program": "our DFT code", "energy_above_hull_meV_per_atom": 0}, "notes_on_the_results": {"notes": ["By their coarse meshes of k-points, the list's energies can be several meV off.", "Learned potentials relaxed some other structures of this formula and put them higher, and DFT didn't calculate them, so one may still be lower.", "Spins are opposed in all of the Mn–Mn pairs at 3.04 Å and in none at 4.10 Å. The spins form alternating (010) layers, 2.1 Å apart.", "This is the lowest state found from 12 collinear starts. The list's distances and energies, per Mn, are from rougher runs with fewer k-points, on the structure relaxed from parallel spins. With the two compared states relaxed and with the full k-points, this state lies 130 meV per Mn below parallel spins. The list leaves out further states, from −63 up."]}}